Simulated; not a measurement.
{"formula": "CaYZn4", "space_group": "Immm", "property": "plasma frequency and Fermi velocity", "method": {"name": "r²SCAN", "program": "The DFT code and BoltzTraP2 26.3.1", "known_error": "In our tests on 28 metals, its plasma frequencies missed the measured ones by 13% in the median and were mostly too high, most of all in the magnets Fe and FeSn, at 1.7 and 2.6 times the measured."}, "notes": ["BoltzTraP2 interpolated the bands from 698 irreducible k-points. The sums over the Fermi surface are at 300 K, without spin–orbit coupling. The plasma frequency is Drude's, unscreened. All electrons are taken to have one mean free path λ, which isn't calculated. Correlations that make electrons heavier are left out."], "values": {"plasma_frequency_eV": 4.68, "rms_fermi_velocity_1e5_m_per_s": 5.93, "resistivity_times_mean_free_path_1e-16_ohm_m2": 14.4, "lowest_plasma_frequency_eV": 4.19, "highest_plasma_frequency_eV": 5.06, "resistivity_times_mean_free_path_along_best_axis_1e-16_ohm_m2": 12.3, "resistivity_times_mean_free_path_along_worst_axis_1e-16_ohm_m2": 18.2}, "structure": {"cell": {"a": 4.431, "b": 7.263, "c": 7.659}, "sites": [["Ca", "2a", 0, 0, 0], ["Y", "2d", 0.5, 0, 0.5], ["Zn", "8l", 0, 0.2379, 0.3326]], "relaxed_in": "r²SCAN", "starting_structure": "a calculated one from the Alexandria database"}, "ground_state": {"method": "r²SCAN", "program": "dft", "energy_above_hull_meV_per_atom": 18, "magnetic_order": "none"}, "notes_on_the_results": {"notes": ["The plasma frequency is 5.06 eV along a, 4.73 along b and 4.19 along c, with a root mean square of 4.68. On their own k-mesh, these sums have 0.49 states per eV and atom at the Fermi level.", "The resistivity times λ is 12.3 × 10⁻¹⁶ Ω m² along a, 14.0 along b and 18.2 along c, with a harmonic mean of 14.4."]}, "run_times": {"this_property": ["r²SCAN single point with band energies (6 atoms, 360 k-points, bands at 106 k-points): 11 s on 4 vCPUs (AMD EPYC).", "r²SCAN single point with band energies, 4 runs (6 atoms, 360 k-points): from 6 s (bands at 320 k-points) to 16 s (bands at 317 k-points) on 16 vCPUs, summing to 39 s.", "BoltzTraP2, band interpolation and Boltzmann transport, 3 runs (6 atoms, 5 bands): from 7 s (106 irreducible k-points) to 9 s (698 irreducible k-points) on 4 vCPUs (AMD EPYC), summing to 24 s.", "Together these used 13 vCPU-minutes."]}}